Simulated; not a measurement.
{"title": "Solution and diffusion of He in amorphous Ta₄N₅", "host": "amorphous Ta₄N₅", "guest": "He", "method": "Plane-wave PAW DFT in VASP 6.6.1, as means over periodic cells of 100 to 120 atoms that learned potentials quenched. The learned potential PET-MAD-S 1.6 mapped the guest's sites and hops. r²SCAN chose among them, and relaxed the lowest site and the highest saddle. PBEsol and RPBE are single points on those structures, scaled to their own volumes of the host, and may themselves prefer others. The searches, relaxations and vibrations used 400 eV, the k-point (¼, ¼, ¼), Gaussian smearing of 0.15 eV and, for most elements, cheaper PAW files. The final single points used 500 eV, a shifted 2×2×2 mesh and smearing of 0.1 eV, extrapolated to none, with the files He_GW, N_GW_new, Ta_pv. Atoms were moved without spin. r²SCAN's final run was repeated from starting moments for the glass alone, and for another structure if that or a rough test of its own gained over 0.01 eV. The lower counts, and the other methods have no spin. r²SCAN favours moments, so a few μB in a cell needn't mean that the real glass is magnetic. The potential's own forces on the glass alone were subtracted from it, and we added weak springs against the glass's rearrangements, which it puts too low. Sites and tops were ranked by DFT's single points, less the potential's estimate of their further relaxation, and it also chose the steps of DFT's relaxations. The highest saddle was converged on DFT's forces, has a negative curvature along its mode, and was relaxed to both sides. The energies of the other sites and tops are r²SCAN's single points at structures that the potential relaxed, and so are too high, and can lie over the converged saddle. The chain's neighbours and jumps are all the potential's, and its sample of places is spread evenly over the potential's ranking.", "lab_check": "This sort of case hasn't been checked against measurements. For H in metallic glasses, the same calculation mostly gave barriers that were too high, by 30 to 80%, and too low a D.", "known_errors": "Six cells with H, O or F were repeated in r²SCAN in four ways: on a 3×3×3 mesh, at 600 eV with more exact PAW files, relaxed on the final settings, and in a second program (our DFT code). The activation energy of diffusion moved by at most 0.08 eV or 6%, and the solution energy by at most 0.03 eV or 14% for H, and 0.11 eV or 3% for O and F. The search can err by more. A harder map, from another seed, changed neither energy in three cells with H. In six with O or F it left the solution energy alone, and changed the activation energy by −7 to +3%, or once by −13% through a fall of the glass's own. In three with Cl it moved the solution energy by −0.9 to +0.2 eV (up to 70%), and the activation energy by −8 to +39%. Relaxing four more sites in DFT gave a lower total energy in 2 of 12 cells with O or F, by 8 and 24% of the activation energy, perhaps through falls of the glass's own. No other guest had these tests. They came before a further search, with the guest in each host atom's place, which a cell names if it had it. Between the cells of one glass, the activation energy of diffusion has a standard deviation of about 15%. The solution energy's is 0.06 eV for H in alloys and 0.2 eV in nitrides and carbides (of a typical 0.4 eV), 0.2 to 0.3 eV for N, O and F (about 10%), 0.3 to 0.4 eV for B, C and Cl (35 to 50%), and 0.2, 0.45 and 0.7 eV for He, S and Ar (about 20%). Br's is 0.7 eV, as large as its typical value. A smaller difference between two hosts may be chance.", "the_host": {"cells": "3 periodic cells with no surface, chosen from four or five for a low energy and no strong Bragg peak, though so small a cell can be partly ordered or demixed. Learned potentials quenched them from the melt (NEP89, under 1 GPa, at about 600 K/ps), with springs to keep hot anions from pairing. The learned PET-MAD-S 1.6 annealed each briefly and kept whichever of 330 or more local disturbances, swaps of unlike atoms among them, lowered it, and r²SCAN relaxed it to about zero stress, in our DFT code, which also gave its density and modulus. Such a glass can still settle further, and a deposited film can be more porous, less pure or crystalline.", "atoms_in_a_cell": {"N": 65, "Ta": 52}, "density_g_cm3": 12.26, "rough_bulk_modulus_GPa": 240.0}, "definitions": "The guest is one added, neutral atom in a cell of fixed size. No atom is taken out, so a slow reaction with the film could end lower. Its solution energy is that of the lowest site found, over the glass and one atom's share of He gas, in the same method. The activation energy of permeation is that of the highest saddle on the lowest chain of hops found that repeats without end, in whichever direction is easiest, from the same zero, and can be negative. That of diffusion is the difference of the two. Both are for a dilute guest that has found the lowest site, with no pores, surfaces or other guests, and none of the three includes vibrations. A chain restores the glass once in each period, so any easier way that leaves it changed, as by trading places with its atoms, is missed. Sites at which the potential shows that the glass has had a fall of its own aren't used. Where DFT still finds that the glass's moves at the site or the saddle lower it without the guest, that energy counts from the lower glass. The guest's own damage can hide such a fall, and none is taken out of the total energies of the chain and the other places. Vibrations are the guest's own, harmonic, with the host held, and at the saddle the two highest count. All three can be real there, since the unstable mode also moves the host. A zero-point term is to be added to its energy. D can be off by several orders of magnitude, and by most when cold. It's the chain's mean squared jump times the quantum harmonic rate from the lowest site over the highest saddle, with no tunnelling, no other sites filled and no other saddles. Its mean over the cells is geometric. A partial volume comes from the rise in pressure and the host's rough bulk modulus, and so does the estimated change at a relaxed volume, which isn't included in any value. Neighbours are at most 15% farther than the nearest atom, or 28% once each distance is divided by the sum of the two covalent radii. atoms_near gives the x, y and z from the guest, in Å, of the atoms within 3.4 Å. Charges are Bader's.", "means_over_the_cells": {"solution_energy_eV": {"r²SCAN": 0.72, "PBEsol": 0.68, "RPBE": 0.88}, "activation_energy_of_permeation_eV": {"r²SCAN": 3.61, "PBEsol": 3.38, "RPBE": 3.61}, "activation_energy_of_diffusion_eV": {"r²SCAN": 2.88, "PBEsol": 2.7, "RPBE": 2.74}, "zero-point_terms_eV": {"r²SCAN": {"solution_energy": 0.07, "activation_energy_of_permeation": 0.11, "activation_energy_of_diffusion": 0.03}}, "log10_of_D_in_m²_per_s": {"25 °C": {"r²SCAN": -55.8, "PBEsol": -52.7, "RPBE": -53.3, "spread": 3.1}, "100 °C": {"r²SCAN": -45.9, "PBEsol": -43.4, "RPBE": -43.9, "spread": 2.5}, "400 °C": {"r²SCAN": -28.4, "PBEsol": -27.0, "RPBE": -27.3, "spread": 1.4}}, "log10_of_the_ideal_gas's_pressure_in_bar_that_half_fills_the_lowest_site": {"25 °C": {"r²SCAN": 18.7, "PBEsol": 18.1, "RPBE": 21.3, "spread": 3.3}, "100 °C": {"r²SCAN": 16.2, "PBEsol": 15.6, "RPBE": 18.2, "spread": 2.6}, "400 °C": {"r²SCAN": 11.6, "PBEsol": 11.3, "RPBE": 12.7, "spread": 1.5}}}, "methods_agree_on_the_sign_of": {"solution_energy": true, "activation_energy_of_permeation": true}, "methods'_spread_as_a_%_of_the_activation_energy_of_diffusion": 6, "by_cell": {"cell 1": {"search": "On the potential, 220 starts, 100 shakes of the lower sites and 127 rough paths gave sites at 44 places over 1 Å apart, and 26 saddles. No saddles were found to join 2 of the paths that were refined, which count by their highest points. In its further search for the lowest site, 1610 starts had the guest in a host atom's place, and that atom in a hole beside it.", "solution_energy_eV": {"r²SCAN": 0.64, "PBEsol": 0.6, "RPBE": 0.79}, "activation_energy_of_permeation_eV": {"r²SCAN": 3.54, "PBEsol": 3.38, "RPBE": 3.57}, "activation_energy_of_diffusion_eV": {"r²SCAN": 2.9, "PBEsol": 2.79, "RPBE": 2.78}, "r²SCAN": {"lowest_site": {"neighbours_Å": "N 2.44, N 2.44, N 2.47, N 2.49, N 2.51, N 2.51, Ta 2.59, Ta 2.71, Ta 2.76, Ta 3.08, Ta 3.18", "charge_e": -0.05, "cell's_moment_μB": {"with_the_guest": 0.0, "glass_alone": 0.0}, "wavenumbers_per_cm": "244, 386, 493", "partial_volume_Å³": 2.0, "estimated_change_at_a_relaxed_volume_eV": -0.01, "host's_largest_move_Å": "N 0.06", "without_the_guest": "the glass relaxes back", "atoms_near": "N -1.72 -1.28 1.17; N 0.12 2.07 -1.30; N 2.07 -1.34 0.03; N -0.11 -2.39 -0.70; N -1.56 1.62 1.11; N 1.51 1.43 1.42; Ta -1.81 1.58 -0.98; Ta 2.65 0.59 0.00; Ta 0.06 -2.40 1.35; Ta -2.13 -2.08 -0.80; N -2.94 -0.23 -1.04; N 0.56 -1.21 2.85; Ta 1.46 -2.03 -1.97; N 0.82 -0.56 -3.06; Ta 0.00 2.48 2.24"}, "highest_saddle": {"neighbours_Å": "N 1.88, N 1.88, N 1.90, Ta 1.98, Ta 2.44, Ta 2.48", "charge_e": -0.08, "cell's_moment_μB": {"with_the_guest": 0.0, "glass_alone": 0.0}, "wavenumbers_per_cm": "513i, 936, 1015", "partial_volume_Å³": 6.0, "estimated_change_at_a_relaxed_volume_eV": -0.05, "host's_largest_move_Å": "N 0.26", "without_the_guest": "the glass relaxes back", "atoms_near": "N -0.07 1.51 -1.11; N -0.32 0.17 1.85; N 0.37 -1.80 -0.50; Ta -0.82 -0.47 -1.74; Ta 1.01 -1.50 1.64; Ta -0.67 2.18 0.99; Ta -2.08 -0.68 1.87; Ta 2.11 2.07 -0.23; N -2.62 1.19 0.91; N 1.69 1.83 1.86; N 2.69 0.43 -1.55; N -2.58 0.42 -1.78; N 2.90 -0.84 1.00; Ta 1.20 1.16 -2.73; N -0.83 -2.54 1.91; Ta -1.27 -3.08 -0.38"}, "total_energies_over_the_lowest_site's_on_the_searches'_settings_eV": {"an_even_sample_of_the_places": [["5 N, 4 Ta", 0.4], ["5 N, 5 Ta", 1.03], ["6 N, 4 Ta", 1.06], ["4 N, 4 Ta", 1.53], ["2 N, 2 Ta", 1.88], ["4 N, 3 Ta", 1.87], ["2 N, 1 Ta", 2.06], ["5 N, 4 Ta", 2.69], ["1 N, 1 Ta", 2.82], ["3 N, 3 Ta", 3.11]], "one_period_of_the_chain": [{"from": "4 N, 2 Ta", "site_eV": 0.93, "jump_Å": 2.9, "through": "3 N, 2 Ta", "converged_saddle_eV": 2.9}, {"from": "2 N, 2 Ta", "site_eV": 1.36, "jump_Å": 3.4, "through": "3 N, 1 Ta", "top_eV": 2.77}, {"from": "7 N, 6 Ta", "site_eV": 0.16, "jump_Å": 1.3, "saddle": "none on the potential"}, {"from": "4 N, 2 Ta", "site_eV": 0.74, "jump_Å": 3.7, "through": "1 N, 1 Ta", "top_eV": 2.94}, {"from": "2 N, 1 Ta", "site_eV": 1.62, "jump_Å": 0.1, "through": "2 N, 2 Ta", "top_eV": 1.59}, {"from": "2 N, 3 Ta", "site_eV": 1.34, "jump_Å": 3.1, "through": "3 N, 2 Ta", "top_eV": 2.79}, {"from": "3 N, 2 Ta", "site_eV": 1.54, "jump_Å": 2.8, "through": "4 N, 3 Ta", "top_eV": 1.41}, {"from": "6 N, 5 Ta", "site_eV": 0.01, "jump_Å": 2.9, "through": "3 N, 3 Ta", "top_eV": 2.15}, {"from": "3 N, 2 Ta", "site_eV": 2.08, "jump_Å": 1.5, "through": "3 N, 4 Ta", "top_eV": 2.22}, {"from": "2 N, 1 Ta", "site_eV": 1.98, "jump_Å": 0.4, "saddle": "none on the potential"}, {"from": "3 N, 1 Ta", "site_eV": 2.32, "jump_Å": 2.6, "through": "3 N, 2 Ta", "top_eV": 2.79}, {"from": "5 N, 5 Ta", "site_eV": 1.03, "jump_Å": 2.6, "through": "3 N, 2 Ta", "top_eV": 2.09}, {"from": "4 N, 4 Ta", "site_eV": 1.91, "jump_Å": 1.6, "through": "4 N, 3 Ta", "top_eV": 2.07}, {"from": "2 N, 2 Ta", "site_eV": 1.65, "jump_Å": 2.6, "through": "2 N, 2 Ta", "top_eV": 2.35}, {"from": "1 N, 2 Ta", "site_eV": 1.31, "jump_Å": 0.2, "through": "2 N, 2 Ta", "top_eV": 1.28}]}}}, "cell 2": {"search": "On the potential, 220 starts, 100 shakes of the lower sites and 144 rough paths gave sites at 45 places over 1 Å apart, and 28 saddles. No saddles were found to join 2 of the paths that were refined, which count by their highest points. In its further search for the lowest site, 1584 starts had the guest in a host atom's place, and that atom in a hole beside it.", "solution_energy_eV": {"r²SCAN": 0.88, "PBEsol": 0.82, "RPBE": 1.05}, "activation_energy_of_permeation_eV": {"r²SCAN": 3.23, "PBEsol": 2.92, "RPBE": 3.16}, "activation_energy_of_diffusion_eV": {"r²SCAN": 2.35, "PBEsol": 2.1, "RPBE": 2.11}, "r²SCAN": {"lowest_site": {"neighbours_Å": "N 2.29, N 2.32, N 2.42, N 2.46, N 2.48, N 2.49, Ta 2.63, Ta 2.67, Ta 2.79, Ta 2.81, Ta 3.10, Ta 3.23, Ta 3.23", "charge_e": -0.06, "cell's_moment_μB": {"with_the_guest": 0.0, "glass_alone": 0.0}, "wavenumbers_per_cm": "355, 452, 557", "partial_volume_Å³": 2.0, "estimated_change_at_a_relaxed_volume_eV": -0.01, "host's_largest_move_Å": "N 0.08", "without_the_guest": "the glass relaxes back", "atoms_near": "N 1.23 1.87 0.48; N 0.34 -0.56 -2.23; N -1.82 1.27 -0.96; N 0.37 -2.25 0.93; N -0.97 0.53 2.22; N -1.84 -1.64 -0.33; Ta -1.35 -1.47 1.72; Ta 0.11 -2.44 -1.07; Ta 0.93 1.17 2.36; Ta -0.58 2.75 -0.13; Ta -1.23 0.57 -2.79; Ta -3.22 -0.12 -0.22; Ta 2.40 -0.76 -2.03; N 2.20 -0.33 2.46; Ta 2.50 -1.94 1.15"}, "highest_saddle": {"neighbours_Å": "N 1.95, N 1.96, Ta 2.15, N 2.19, N 2.23, Ta 2.28, Ta 2.63, Ta 2.71", "charge_e": -0.07, "cell's_moment_μB": {"with_the_guest": 0.0, "glass_alone": 0.0}, "wavenumbers_per_cm": "186, 555, 974", "partial_volume_Å³": 7.0, "estimated_change_at_a_relaxed_volume_eV": -0.06, "host's_largest_move_Å": "N 0.85", "without_the_guest": "the glass relaxes back", "atoms_near": "N -0.37 0.60 -1.82; N -0.15 -1.06 1.65; Ta 1.00 1.66 -0.94; N 0.32 -2.02 -0.79; N -0.08 2.07 0.82; Ta -1.43 0.67 1.64; N 2.24 0.20 -0.47; Ta 1.92 -1.67 0.69; Ta -1.56 -2.19 0.38; Ta 0.46 -1.10 -2.60; N -2.79 -0.31 0.58"}, "total_energies_over_the_lowest_site's_on_the_searches'_settings_eV": {"an_even_sample_of_the_places": [["3 N, 1 Ta", 0.42], ["4 N, 2 Ta", 1.08], ["6 N, 6 Ta", 0.73], ["3 N, 1 Ta", 1.61], ["4 N, 4 Ta", 1.87], ["4 N, 3 Ta", 2.17], ["2 N, 1 Ta", 2.26], ["1 N, 2 Ta", 2.63], ["3 N, 3 Ta", 2.75], ["1 N, 1 Ta", 3.14]], "one_period_of_the_chain": [{"from": "4 N, 2 Ta", "site_eV": 2.41, "jump_Å": 3.3, "through": "2 N, 2 Ta", "converged_saddle_eV": 2.35}, {"from": "6 N, 6 Ta", "site_eV": 0.73, "jump_Å": 2.5, "through": "3 N, 2 Ta", "converged_saddle_eV": 1.71}, {"from": "2 N, 1 Ta", "site_eV": 1.88, "jump_Å": 1.5, "through": "2 N, 3 Ta", "top_eV": 1.87}, {"from": "2 N, 2 Ta", "site_eV": 1.91, "jump_Å": 3.2, "through": "1 N, 1 Ta", "converged_saddle_eV": 2.33}, {"from": "4 N, 5 Ta", "site_eV": 0.92, "jump_Å": 3.8, "through": "3 N, 2 Ta", "top_eV": 1.63}, {"from": "3 N, 2 Ta", "site_eV": 0.39, "jump_Å": 3.4, "through": "3 N, 2 Ta", "top_eV": 1.98}, {"from": "3 N, 2 Ta", "site_eV": 1.37, "jump_Å": 3.0, "through": "4 N, 2 Ta", "top_eV": 2.02}, {"from": "4 N, 3 Ta", "site_eV": 0.21, "jump_Å": 3.4, "through": "2 N, 1 Ta", "top_eV": 1.57}, {"from": "6 N, 7 Ta", "site_eV": 0.01, "jump_Å": 2.2, "saddle": "none in DFT"}]}}}, "cell 3": {"search": "On the potential, 220 starts, 100 shakes of the lower sites and 111 rough paths gave sites at 41 places over 1 Å apart, and 22 saddles. In its further search for the lowest site, 1578 starts had the guest in a host atom's place, and that atom in a hole beside it.", "solution_energy_eV": {"r²SCAN": 0.65, "PBEsol": 0.63, "RPBE": 0.78}, "activation_energy_of_permeation_eV": {"r²SCAN": 4.06, "PBEsol": 3.85, "RPBE": 4.1}, "activation_energy_of_diffusion_eV": {"r²SCAN": 3.41, "PBEsol": 3.21, "RPBE": 3.32}, "r²SCAN": {"lowest_site": {"neighbours_Å": "N 2.39, N 2.48, N 2.50, N 2.51, N 2.52, Ta 2.57, Ta 2.93, Ta 2.96, Ta 3.08, Ta 3.24", "charge_e": -0.05, "cell's_moment_μB": {"with_the_guest": 0.0, "glass_alone": 0.0}, "wavenumbers_per_cm": "280, 342, 483", "partial_volume_Å³": 5.0, "estimated_change_at_a_relaxed_volume_eV": -0.03, "host's_largest_move_Å": "Ta 0.67", "without_the_guest": "the glass relaxes to another state, at +0.01 eV on the searches' settings", "atoms_near": "N 1.10 1.71 -1.26; N -0.08 0.74 2.36; N -2.05 0.92 -1.08; N -0.49 -2.41 0.53; N -0.26 -0.96 -2.32; Ta -0.96 -1.15 2.09; N 2.69 -0.66 0.46; Ta -0.63 1.54 -2.41; Ta 1.53 -2.28 1.10; Ta 2.81 1.25 -0.16; N -2.62 0.13 1.78; Ta 0.05 -2.86 -1.53; Ta -2.35 -0.84 -2.24; Ta -2.85 1.78 0.40"}, "highest_saddle": {"neighbours_Å": "Ta 1.88, N 2.10, Ta 2.11, Ta 2.28", "charge_e": -0.12, "cell's_moment_μB": {"with_the_guest": 0.0, "glass_alone": 0.0}, "wavenumbers_per_cm": "346i, 616, 986", "partial_volume_Å³": 6.2, "estimated_change_at_a_relaxed_volume_eV": -0.05, "host's_largest_move_Å": "Ta 0.36", "without_the_guest": "the glass relaxes back", "atoms_near": "Ta 0.65 -1.76 0.02; N -0.58 2.01 -0.01; Ta 1.34 1.31 -0.98; N -0.89 -1.14 1.67; Ta -1.27 1.04 1.58; N 1.15 -0.94 -1.79; Ta -2.16 1.17 -1.20; N -2.22 -0.90 -1.65; Ta -2.41 -1.69 0.23; N 2.25 -1.35 1.37; N 0.15 1.40 -2.71; N 0.35 1.29 2.88; N 2.60 1.66 0.84; N -3.12 0.38 0.64; N -0.92 -3.05 -0.43; Ta -0.86 -0.40 -3.17"}, "total_energies_over_the_lowest_site's_on_the_searches'_settings_eV": {"an_even_sample_of_the_places": [["4 N, 7 Ta", 0.34], ["4 N, 1 Ta", 0.9], ["4 N, 3 Ta", 1.18], ["1 N, 1 Ta", 1.5], ["6 N, 4 Ta", 1.67], ["3 N, 1 Ta", 1.93], ["4 N, 3 Ta", 2.92], ["4 N, 2 Ta", 2.94], ["2 N, 2 Ta", 3.69], ["2 N, 4 Ta", 4.28]], "one_period_of_the_chain": [{"from": "1 N, 2 Ta", "site_eV": 2.7, "jump_Å": 3.9, "through": "1 N, 3 Ta", "converged_saddle_eV": 3.39}, {"from": "4 N, 2 Ta", "site_eV": 1.24, "jump_Å": 2.4, "through": "2 N, 2 Ta", "top_eV": 1.77}, {"from": "4 N, 1 Ta", "site_eV": 1.44, "jump_Å": 1.7, "through": "4 N, 3 Ta", "top_eV": 1.8}, {"from": "4 N, 3 Ta", "site_eV": 1.59, "jump_Å": 2.4, "through": "2 N, 4 Ta", "top_eV": 1.61}, {"from": "4 N, 2 Ta", "site_eV": 0.98, "jump_Å": 1.6, "through": "3 N, 5 Ta", "top_eV": 1.53}, {"from": "2 N, 2 Ta", "site_eV": 1.59, "jump_Å": 3.4, "through": "2 N, 1 Ta", "top_eV": 2.46}, {"from": "1 N, 1 Ta", "site_eV": 1.5, "jump_Å": 2.5, "through": "3 N, 2 Ta", "top_eV": 2.66}]}}}}, "doubts": ["Some of these results are doubtful; see the notes after them."], "notes_on_the_results": {"doubts": ["In cell 2, the guest at another site set off a fall of the glass's own, of 0.46 eV in r²SCAN on the searches' settings, so this cell isn't fully settled. Counted from that lower glass, the site was less deep. That glass's own saddles weren't calculated, so the activation energies are unsure by about as much as the fall."]}, "run_times": ["r²SCAN relaxation of the glass alone, in VASP, 3 runs (117 atoms): 453 to 681 s each on 16 vCPUs (AMD EPYC, Intel Xeon).", "a map of the guest's sites and hops on the learned potential PET-MAD-S 1.6, 3 runs (118 atoms): 2,263 to 5,800 s each on 32 vCPUs (AMD EPYC, Intel Xeon).", "r²SCAN single points, relaxations and vibrations at the guest's sites, in VASP, 9 runs (118 atoms): 297 to 2,829 s each on 32 vCPUs (AMD EPYC, Intel Xeon).", "final r²SCAN single point without spin, in VASP, 11 runs (117 to 118 atoms): 744 to 1,911 s each on 32 vCPUs (AMD EPYC, Intel Xeon).", "final r²SCAN single point with spin, in VASP, 3 runs (117 atoms): 1,944 to 2,200 s each on 32 vCPUs (AMD EPYC, Intel Xeon).", "r²SCAN single points with and without spin, in VASP, 8 runs (117 to 118 atoms): 417 to 678 s each on 16 vCPUs (AMD EPYC, Intel Xeon).", "final PBEsol single point without spin, in VASP, 11 runs (117 to 118 atoms): 300 to 668 s each on 32 vCPUs (AMD EPYC, Intel Xeon).", "final RPBE single point without spin, in VASP, 11 runs (117 to 118 atoms): 398 to 566 s each on 32 vCPUs (AMD EPYC, Intel Xeon).", "r²SCAN relaxation of the glass with its guest taken out, in VASP, 17 runs (117 atoms): 351 to 1,737 s each on 16 vCPUs (AMD EPYC, Intel Xeon).", "r²SCAN single points, saddles and vibrations along the guest's chains of hops, in VASP, 3 runs (118 atoms): 2,789 to 19,499 s each on 32 vCPUs (AMD EPYC, Intel Xeon).", "the guest in the host's atoms' places, on the learned potential PET-MAD-S 1.6, 3 runs (118 atoms): 2,096 to 3,116 s each on 32 vCPUs (AMD EPYC, Intel Xeon).", "r²SCAN single points of the guest's gas or crystal, in VASP (1 atoms): 38 s on 16 vCPUs (Intel Xeon).", "PBEsol single points of the guest's gas or crystal, in VASP (1 atoms): 30 s on 16 vCPUs (AMD EPYC).", "RPBE single points of the guest's gas or crystal, in VASP (1 atoms): 28 s on 16 vCPUs (AMD EPYC)."]}